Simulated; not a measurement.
{"formula": "Cd2Ge2As3P", "space_group": "C2", "property": "surface energy and band edges", "of": {"face": "(1 1 -1)", "terminations": ["CdAs, with Ge at 0.12 Å beneath it as cut", "As, with CdGe at 0.12 Å beneath it as cut"]}, "method": {"name": "r²SCAN+rVV10 on a slab, with HSE06 for the band edges that are marked so", "program": "dft", "known_error": "In our tests on ten faces, ionisation energies were on average 0.4 eV off in HSE06 and 0.8 in r²SCAN, and up to 1.1 and 1.7 too low (MgO), and seven faces' affinities 0.3 and 0.4 eV off on average, and up to 0.9 and 1.2; the surface energy is untested."}, "notes": ["The cut breaks 4.3 Ge–As (2.43 to 2.44 Å), 2.2 Cd–As (2.62 Å) and 2.2 Cd–P (2.55 Å) bonds per nm², for the two new faces together.", "The slab's two sides differ, so its energy and stress are their means, and any pair of numbers is in the order of the terminations.", "The slab is bare and stoichiometric. A learned potential (PET-OMat) chose its cut and starting positions, from which r²SCAN+rVV10 relaxed it, with its middle held. A reconstruction may have been missed."], "caution": "The crystal's structure or ground state is in some doubt; see the notes after the results.", "values": {"mean_surface_energy_J_per_m2": 0.75, "ionisation_energy_eV": [5.01, 5.1], "electron_affinity_eV": [4.57, 4.66], "ionisation_energy_hse06_eV": [5.15, 5.25], "electron_affinity_hse06_eV": [4.33, 4.43], "mean_tensile_surface_stress_averaged_over_directions_N_per_m": 0.9, "outer_atoms_move_out_from_slab_middle_A": [{"As": 0.41, "Cd": -0.46}, {"As": 0.35}]}, "structure": {"cell": {"a": 12.538, "b": 5.921, "c": 5.879, "beta": 117.47}, "sites": [["Cd", "4c", 0.1205, 0, 0.8608], ["Ge", "4c", 0.1236, 0.5125, 0.3781], ["As", "2a", 0, 0.2878, 0], ["As", "4c", 0.2505, 0.2608, 0.7244], ["P", "2b", 0, 0.7225, 0.5]], "relaxed_in": "r²SCAN+rVV10", "starting_structure": "a calculated one from the Open Quantum Materials Database", "slab": {"atoms": 40, "thickness_A": 20.9, "surface_cell": {"a": 6.93, "b": 6.97, "gamma": 106.3}}}, "ground_state": {"method": "r²SCAN+rVV10", "program": "dft", "energy_above_hull_meV_per_atom": 2, "magnetic_order": "none"}, "notes_on_the_results": {"notes": ["Another cut of this face gives 0.74 J/m², as the mean of its two sides.", "The remaining notes are on the crystal's structure and ground state.", "In r²SCAN+rVV10, a gap as narrow as this crystal's is often half the real one, or less."]}, "run_times": {"this_property": ["The learned potential PET-OMat, first guess at the structure, which DFT may not use (8 atoms): 8 s on 4 vCPUs (Intel Xeon).", "The learned potential PET-OMat, screening and relaxations of candidate slabs, 3 runs (at most 128 atoms): from 54 s (1 face) to 3.7 min (15 faces) on 16 vCPUs, summing to 5.7 min.", "r²SCAN+rVV10 single point, 24 runs: from 19 s (24 atoms, 9 k-points, cell with vacuum) to 5.7 min (64 atoms, 40 k-points, cell with vacuum) on 16 vCPUs (Intel Xeon), summing to 48 min.", "r²SCAN+rVV10 single point, 2 runs (8 atoms, 175 k-points): 43 to 48 s each on 4 vCPUs (Intel Xeon).", "r²SCAN+rVV10 single point, 2 runs: 28 s (8 atoms, 225 k-points) and 73 s (16 atoms, 105 k-points) on 4 vCPUs (Intel Xeon 6975P-C).", "r²SCAN+rVV10 single point, 2 runs: 23 s (16 atoms, 105 k-points) and 26 s (24 atoms, 25 k-points, cell with vacuum) on 16 vCPUs (AMD EPYC).", "r²SCAN+rVV10 single point (24 atoms, 25 k-points, cell with vacuum): 4 s on one H100 GPU.", "r²SCAN+rVV10 relaxation in a fixed cell, 2 runs (24 atoms, 16 k-points, cell with vacuum): 1.7 min (5 steps) and 4.6 min (7 steps) on 4 vCPUs (Intel Xeon).", "r²SCAN+rVV10 relaxation in a fixed cell, 6 runs (cell with vacuum): from 86 s (48 atoms, 8 k-points, 5 steps) to 7.0 min (64 atoms, 12 k-points, 6 steps) on 16 vCPUs (Intel Xeon), summing to 18 min.", "r²SCAN+rVV10 single point with band energies, 4 runs (cell with vacuum): from 2.9 min (40 atoms, 25 k-points, bands at 20 k-points) to 5.2 min (64 atoms, 15 k-points, bands at 17 k-points) on 16 vCPUs (Intel Xeon), summing to 16 min.", "r²SCAN+rVV10 single point with band energies, 2 runs (8 atoms, bands at 1 k-point): 15 s (75 k-points) and 20 s (5×5×5 k-mesh) on 4 vCPUs (Intel Xeon).", "HSE06 single point with band energies (8 atoms, 75 k-points, bands at 2 k-points): 36 s on 16 vCPUs (AMD EPYC).", "HSE06 single point, 4 runs (cell with vacuum): from 2.1 min (24 atoms, 9 k-points) to 12 min (48 atoms, 6 k-points) on 16 vCPUs (Intel Xeon), summing to 21 min.", "Together these used 30 vCPU-hours and 4 s of an H100.", "These runs were for 6 cuts of its faces together."]}}